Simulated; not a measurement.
{"film": "Mo", "face": "Mo(110)", "precursor": "Mo(CO)6", "co_reactants": ["O2", "H2"], "about": "A calculated cycle of thermal atomic layer deposition (ALD), in growth on one face of the film itself, so it says nothing of nucleation on another material. Its values are calculated, and use a measurement only where they say so. The precursor and the process may never have been tried, and volatility wasn't calculated. * marks an adsorbed species, (g) a gas and (s) a solid. Formulas show which atoms are joined, and no multiple bonds.", "caveat": "In rev-vdW-DF2's tests of this slab with Cl, CO and an adatom, a finer k-mesh than the energies' moved an energy of adsorption by up to 0.03 eV (1.5%), a wider cell (where the site was the same) by 0.02 eV (0.8%), and more held layers by 0.02 eV (0.9%), where the percentages are of those energies' mean size.", "series": ["Thermal ALD on Mo(110) with O2 and then H2, in which the metal's precursor changes", "Thermal ALD on Mo(110) from Mo(CO)6, in which the co-reactant changes", "Thermal ALD from Mo(CO)6 and O2 and then H2, in which the film or its face changes"], "conditions": "Mo(CO)6 at 10 Pa for 2 s, then O2 at 100 Pa for 10 s, then H2 at 100 Pa for 10 s, each followed by 5 s in vacuum.", "method": {"slab": "The slab was cut from the crystal at rev-vdW-DF2's lattice (a = 3.149 Å), and is 6.7 Å thick, with its lowest 50% of atoms held.", "dft": "Plane-wave PAW DFT in our DFT code. Each adsorbed fragment and each step was calculated alone on a slab about 11 to 14 Å wide. Learned potentials proposed poses and paths, and rev-vdW-DF2 gave the structures and the adsorbates' harmonic vibrations. r²SCAN+rVV10, optB88-vdW and RPBE are single points on those. optB88-vdW is close kin to rev-vdW-DF2, so their agreement shows little. RPBE has no dispersion, and can leave a molecule unbound on those structures, which acts as a false barrier to its landing, so its kinetics means little for bulky precursors.", "network": "The steps were listed by rule: the loss of each ligand, the scissions of small fragments, chosen transfers of H and of ligands, and the ways to volatile products. A step outside that list may be faster. A metal complex or silane that any of our cycles doses is taken only in the pose in which it lands, even where a step makes it on the face. Some have a form that is lower by 0.2 to about 2 eV, so such a step can be far too slow. No step here joins C* to C2*, which can matter. ", "rates": "Harmonic transition-state theory, on the adsorbates' own modes less a saddle's lowest, with those under 50 cm⁻¹ raised to that, and ideal gases with their full entropy. There's no tunnelling, and equivalent paths count once. Diffusion and a molecule's landing in its adsorbed state are assumed to have no barrier. An atom joins or leaves a solid, with no barrier, as a bare adatom. On a flat face a lone one usually lies well above the solid, so the last ligand may leave more easily at a real step or island. A metal atom can also do so with one of the face's O, as at a kink, and in a further run with one halogen. Either can give etching, which may or may not be real. Where DFT's layers of a compound film's own elements, or of Al or Zn, gather into islands, atoms also pass straight between those and the solids, which can speed etching as well as growth, though a step's values are a lone adatom's. Other atoms first have to leave theirs.", "simulation": "Our own mean-field rate equations, with 15 sites a nm² and nothing fitted to measurements, ran from the clean face for up to 100 cycles. Residues can go on building up for thousands, so even a growth that isn't marked as still changing may later fall, or stop. By-products never return, one with a metal, Si or B but no C or H leaves no faster than its vapour pressure in that functional allows (where it isn't also a reactant, and the calculated solids and 100 Pa of O2 can make it up; RPBE's is often many powers of ten above the others', and can give false etching), and the face keeps its structure. In a cycle, residues stay on top and block the face, and a solid that their chemical potentials favour is only noted. The precursor was also run by itself, on the steps that all its cycles on this face share, and once more with its metal's carbides, nitrides, oxides and phosphides free to grow and one atomic layer of the film within reach. Any carbon of its own can also become graphite, with no barrier, in a third such run, and in no other. In those three its own O, and its N except on a nitride, are crowded as its other fragments are. No other solid has a surface of its own, so the model can miss the growth of an oxide that ends a real window. The cycles ended sooner only where they repeated exactly, or were very slow to integrate. Any others are marked as still changing if their deposit varied by over 5% plus 0.005 atoms a nm² in the last 30, unless they swing. A swing's mean can depend on the time steps. Bare foreign adatoms that are under 1e-20 a site name no solid, unless the face also holds islands of them, or bare carbon chains.", "crowding": "A fragment's binding weakens as in DFT's layers of it, or of one with the same two or more atoms other than H, and steeply beyond the densest, which a small cell can make too sharp for a large ligand. Any other, and NH3, is raised by the layer's spreading pressure times its van der Waals footprint, and if it's volatile by at most its binding. Any attraction in DFT's layers is left out, unless single atoms gather into islands. A gas with a calculated vapour pressure counts as volatile above 1e-4 Pa, a sharp switch that can itself start or stop the growth. Only this cycle's own layers lend their curves, so another cycle on this face may crowd the same fragment differently. A molecule that may lie on top of the layer takes almost no room, so one that evaporates slowly can pile up past a layer. A metal complex's saddle is raised as its reactants are, and any other by the mean of its two sides. There are no hydrogen bonds between unlike species, so NH3 and H2O are hindered too much. In 5678 of our rev-vdW-DF2 calculations of a fragment or a saddle in a layer of another, made after this rule was chosen, the mean rise was 0.52 eV, and 0.80 eV by this rule, whose mean error was 0.50 eV (77% of the rises' mean size). 40% of those layers were of O, CO, Cl or F, and 75% on pure metals. A full layer can jam, since a step's products need their whole size in it, which can give a false lack of growth. Growth can be very sensitive to those sizes: making one residue 7% smaller cut one cycle's a hundredfold, and giving fragments that differ only in H their own sizes, in place of one, moved some onsets by over 200 K, in several functionals alike. The model also assumes that H crowds only H, that bare metal atoms crowd only each other, that a co-reactant's own O, N, halogen, Si, B, Al or Zn species crowd only each other (but for O beside a halide or oxide precursor), and that all the rest crowd each other. In DFT's layers those groups do crowd each other. The assumption stands in for a real layer's defects and for reactions on top of it, so the groups' amounts can add up to more than a real face holds. One further run has a single group."}, "checks_against_measurements": ["This model missed our pass mark against published processes (70% of each outcome right, and temperatures within 50 K, better than guessing their median and 75% in order). So did an earlier version, whose cases guided its changes. It ran at its own doses, on flat faces, and is fitted to no case, but wasn't built blind to any. Growth counted, self-limited or not, at any temperature that the paper tried, unless one foreign solid stayed favoured. The figures are rev-vdW-DF2's. Its new cases are too few for a pass. Of 6 processes that grew the metal, it grew it in 3, but all of those are just old cases with one more dose. In 6 that grew an oxide or a nitride, it grew no metal, but nothing else either. For 7 precursors, its temperatures of decomposition were a mean 219 K from the published ones (42% of the absolute temperature; +162 K with its sign), or 120 K (23%; +40 K) if their carbon can become graphite, against 85 K for guessing their median. Many of the published ones are only upper bounds, and one is disputed. On the old cases, which are no test of the changes, it grew the metal in 19 of the 24 that did (RPBE in 4, and rev-vdW-DF2 in 2 if every adsorbate crowds every other), and wrongly in 3 of the 11 that didn't. It was off by 78 K (16%; +58 K) in 18 lowest reported temperatures of growth, against 47 K for guessing, and by 267 K (50%; +255 K) in 8 of decomposition, or 126 K (24%; +37 K) with graphite, against 86 K. Temperatures outside 50 to 650 °C count as those ends, and without graphite 9 of the 15 precursors didn't decompose below 650 °C. Most of the processes that grew the metal burn the ligands of Ru, Rh or Ir, and none confirms the model's growth from a chloride, or of a silicide or an aluminide.", "Against the tabulated enthalpies of 26 whole reactions of 12 precursors (halides, carbonyls and RuO₄), for each molecule of precursor, the mean absolute error was 1.57 eV (47% of the mean size) in rev-vdW-DF2, 1.59 (47%) in r²SCAN+rVV10, 1.94 (57%) in optB88-vdW and 1.76 (52%) in RPBE. Every one was too far uphill in every method, so the methods' spread doesn't show this error. VASP repeated three of them in all but RPBE, and was a further 0.05 to 0.36 eV uphill (2% to 13% of the error). In rev-vdW-DF2, 93 differences between them of over 0.3 eV (5.1 on average) were 15% off, and 95% had the right sign. So rev-vdW-DF2 missed our pass mark (0.5 eV and 15%). For 3 that burn two precursors' ligands, the mean absolute error was 5.53 eV (8.9% of the mean size) in rev-vdW-DF2, 4.46 (7.1%) in r²SCAN+rVV10, 5.67 (9.1%) in optB88-vdW and 4.88 (7.8%) in RPBE. So rev-vdW-DF2 missed our pass mark (the same).", "Against 15 barriers of small molecules on Ru, Rh, Ir and NiAl, derived from measurements (three are those of functionals that match molecular beams, one of them RPBE), the mean absolute error was 0.41 eV (46% of the mean size) in rev-vdW-DF2, 0.50 (55%) in r²SCAN+rVV10, 0.35 (39%) in optB88-vdW and 0.16 (18%) in RPBE. On average rev-vdW-DF2 put the 7 from the gas 0.56 eV (77%) too low, the 5 splittings on the surface 0.29 eV (31%) too low and the 3 recombinations 0.28 eV (22%) too high. In rev-vdW-DF2, 29 differences between them of over 0.2 eV (0.87 on average) were 58% off, and 86% had the right sign. So rev-vdW-DF2 missed our pass mark (0.2 eV and 25%, with differences under 50% off and 85% right in sign). RPBE met it. Trends between faces are barely tested. No measured case had a halogen, a precursor or a large ligand, or was on Mo or a silicide.", "Against 9 binding energies of H, O and small molecules on Ru, Rh and Ir, derived from measurements, the mean absolute error was 0.33 eV (29% of the mean size) in rev-vdW-DF2, 0.49 (43%) in r²SCAN+rVV10, 0.33 (29%) in optB88-vdW and 0.29 (25%) in RPBE. In rev-vdW-DF2, all of them were too strong. RPBE's error is mostly that of NH₃ and two alkanes, which it binds too weakly or not at all. In rev-vdW-DF2, 7 differences between them of over 0.2 eV (0.61 on average) were 25% off, and 100% had the right sign. So rev-vdW-DF2 missed our pass mark (0.2 eV and 25%, with differences under 50% off and 85% right in sign). Trends between faces are barely tested. No measured case had a halogen, a precursor or a large ligand, or was on Mo or a compound."], "this_network": {"fragments": 46, "steps": {"with a saddle": 83, "with an estimated top": 3}, "layers": 10}, "how_steps_are_given": "Each functional's list is the reaction energy and the barrier (electronic, in eV), and log10 of the rate constant per second at 200, 300 and 400 °C. All are for the bare face, and count from reactants that lie apart, so crowding changes them. A rate is the constant times each reactant's coverage, and a landing's is for one site at its dose's pressure. The bonds and the prefactor are rev-vdW-DF2's, and the prefactor goes with the electronic barrier at 300 °C. The lists of fastest steps rank only scissions, chosen transfers and desorption, and not additions or most other reverse steps, which may be faster.", "cycle": {"simulation": "rev-vdW-DF2's at 100 °C", "outcome": "self-limited growth, with solid MoO2 favoured", "its last cycle's balance for each Mo atom, to two figures, without traces but with side reactions, which an endless supply of gas can make huge": "Mo(CO)6(g) + 2.4 O2(g) → Mo(s) + 4.8 CO2(g) + 1.2 CO(g)", "route": "One closed route along that cycle's net flows, for one unit of Mo. Others run beside it, so its net reaction needn't be the balance. On balance this route takes up no H2.", "net": {"reaction": "Mo(CO)6(g) + 3 O2(g) → Mo(s) + 6 CO2(g)", "electronic energy, and free energy at 200, 300 and 400 °C with each gas at 1 bar, in eV": {"rev-vdW-DF2": [-14.09, -14.76, -14.92, -15.09], "r²SCAN+rVV10": [-14.12, -14.79, -14.96, -15.12], "optB88-vdW": [-13.81, -14.48, -14.65, -14.81], "RPBE": [-13.82, -14.49, -14.65, -14.82]}, "agreement": "The functionals agree on the sign at 300 °C, where they differ by up to 0.31 eV, or 2% of its mean size.", "by_other_methods": {"about": "Enthalpy at 298 K, partly from measurement. The gases and the solid's free atoms are in each method, in Gaussians, with rev-vdW-DF2's vibrations. The atoms condense by their elements' measured enthalpies of sublimation (CRC Handbook, 2000), and a compound forms from its elements in rev-vdW-DF2. It has no spin–orbit coupling, whose lowering of a heavy atom would put deposition further downhill. No rate or simulation uses it. Against the tabulated enthalpies of 12 reductions of gaseous halides and oxides by H₂, the mean absolute error was 0.46 eV (20% of the mean size) in ωB97M-V, 0.55 (23%) in ωB97M(2) and 0.35 (15%) in CCSD(T). So ωB97M-V missed our pass mark (0.5 eV and 15%). On the 26 reactions by which the slabs' methods were checked, the mean absolute error was 0.72 eV (21% of the mean size) in ωB97M-V, 0.85 (25%) in ωB97M(2) and 0.32 (9.4%) in CCSD(T). On the 3 that burn ligands, the mean absolute error was 1.68 eV (2.7% of the mean size) in ωB97M-V, 1.68 (2.7%) in ωB97M(2) and 0.32 (2.1%) in CCSD(T) (on the 1 that gave a value). No scored case had Rh or Ir.", "enthalpy_at_25_°C_eV": {"CCSD(T)": -14.7, "ωB97M-V": -15.16, "ωB97M(2)": -14.39}}}, "doses": [{"dose": "Mo(CO)6", "sum": "Mo(CO)6(g) + 2 O* → Mo(CO)4* + 2 CO2(g)", "steps": [{"step": "Mo(CO)6(g) → Mo(CO)6*", "rev-vdW-DF2": [-4.69, 0.0, 3.7, 3.7, 3.6], "r²SCAN+rVV10": [-5.26, 0.0, 3.7, 3.7, 3.6], "optB88-vdW": [-4.4, 0.0, 3.7, 3.7, 3.6], "RPBE": [-2.05, 0.0, 3.7, 3.7, 3.6]}, {"step": "Mo(CO)6* → Mo(CO)5* + CO*", "rev-vdW-DF2": [-1.43, 0.08, 11.8, 12.0, 12.1], "r²SCAN+rVV10": [-1.57, 0.11, 11.6, 11.8, 11.9], "optB88-vdW": [-1.34, 0.03, 12.4, 12.5, 12.5], "RPBE": [-1.26, 0.0, 13.0, 13.1, 13.1], "bonds_at_the_saddle": "Mo–C 2.73 Å", "log10_prefactor": 12.7}, {"step": "Mo(CO)5* → Mo(CO)4* + CO*", "rev-vdW-DF2": [-0.79, 0.39, 8.1, 8.9, 9.4], "r²SCAN+rVV10": [-1.03, 0.36, 8.5, 9.2, 9.7], "optB88-vdW": [-0.76, 0.36, 8.4, 9.1, 9.6], "RPBE": [-0.68, 0.33, 8.8, 9.5, 9.9], "bonds_at_the_saddle": "Mo–C 3.11 Å", "log10_prefactor": 12.3}, {"step": "CO* + O* → CO2*", "times": "2", "rev-vdW-DF2": [1.47, 1.74, -5.9, -2.7, -0.4], "r²SCAN+rVV10": [1.56, 1.86, -7.2, -3.8, -1.3], "optB88-vdW": [1.51, 1.76, -6.1, -2.8, -0.5], "RPBE": [1.58, 1.77, -6.2, -2.9, -0.6], "bonds_at_the_saddle": "C–O 1.66 Å", "log10_prefactor": 12.6}, {"step": "CO2* → CO2(g)", "times": "2", "rev-vdW-DF2": [1.55, 1.55, 0.1, 3.0, 5.0], "r²SCAN+rVV10": [1.77, 1.77, -2.2, 1.0, 3.3], "optB88-vdW": [1.54, 1.54, 0.2, 3.1, 5.1], "RPBE": [0.58, 0.58, 10.5, 11.6, 12.3], "log10_prefactor": 16.7}]}, {"dose": "O2", "sum": "Mo(CO)4* + 3 O2(g) → Mo(s) + 4 CO2(g) + 2 O*", "steps": [{"step": "Mo(CO)4* → Mo(CO)3* + CO*", "rev-vdW-DF2": [0.22, 0.37, 8.9, 9.6, 10.1], "r²SCAN+rVV10": [0.22, 0.4, 8.6, 9.3, 9.9], "optB88-vdW": [0.22, 0.32, 9.4, 10.0, 10.5], "RPBE": [0.12, 0.19, 10.8, 11.2, 11.4], "bonds_at_the_saddle": "Mo–C 3.47 Å", "log10_prefactor": 12.9}, {"step": "Mo(CO)3* → Mo(CO)2* + CO*", "rev-vdW-DF2": [0.35, 0.42, 8.8, 9.6, 10.2], "r²SCAN+rVV10": [0.37, 0.45, 8.4, 9.3, 9.9], "optB88-vdW": [0.32, 0.38, 9.2, 9.9, 10.4], "RPBE": [0.21, 0.29, 10.2, 10.7, 11.1], "bonds_at_the_saddle": "Mo–C 2.82 Å", "log10_prefactor": 13.3}, {"step": "Mo(CO)2* → Mo(CO)* + CO*", "rev-vdW-DF2": [0.5, 0.5, 8.6, 9.3, 9.9], "r²SCAN+rVV10": [0.55, 0.55, 8.2, 9.3, 9.9], "optB88-vdW": [0.44, 0.44, 9.0, 9.7, 10.2], "RPBE": [0.39, 0.39, 8.8, 9.6, 10.1], "bonds_at_the_saddle": "Mo–C 3.05 Å", "log10_prefactor": 13.7}, {"step": "Mo(CO)* → Mo* + CO*", "rev-vdW-DF2": [0.2, 0.2, 11.1, 11.5, 11.8], "r²SCAN+rVV10": [0.17, 0.2, 10.9, 11.4, 11.7], "optB88-vdW": [0.16, 0.16, 11.9, 12.1, 12.3], "RPBE": [0.12, 0.12, 12.6, 12.9, 13.1], "bonds_at_the_saddle": "Mo–C 2.77 Å", "log10_prefactor": 13.3}, {"step": "O2(g) → O2*", "times": "3", "rev-vdW-DF2": [-1.65, 0.0, 5.2, 5.1, 5.1], "r²SCAN+rVV10": [-1.42, 0.0, 5.2, 5.1, 5.1], "optB88-vdW": [-1.7, 0.0, 5.2, 5.1, 5.1], "RPBE": [-1.24, 0.0, 5.2, 5.1, 5.1]}, {"step": "O2* → 2 O*, with no saddle by assumption", "times": "3", "note": "Many starts of O2* fell apart as they relaxed on the learned potential PET-MAD, so the simulation lets it split and rejoin with no saddle, beside any path that has one. DFT didn't test that.", "reaction_energy_eV": {"rev-vdW-DF2": -6.85, "r²SCAN+rVV10": -7.38, "optB88-vdW": -6.89, "RPBE": -6.29}}, {"step": "CO* + O* → CO2*", "times": "4", "values": "as above"}, {"step": "CO2* → CO2(g)", "times": "4", "values": "as above"}, {"step": "Mo* → Mo(s)", "reaction_energy_eV": {"rev-vdW-DF2": -1.12, "r²SCAN+rVV10": -1.18, "optB88-vdW": -1.03, "RPBE": -0.99}}]}]}, "competing_reactions": {"fastest_steps_of_each_reactant_and_ligand": {"Mo(CO)6*": [{"step": "Mo(CO)6* → Mo(CO)5* + CO*", "values": "as above"}, {"step": "Mo(CO)6* + O* → Mo(CO)5* + CO2*", "rev-vdW-DF2": [0.05, 1.72, -4.8, -1.6, 0.7], "r²SCAN+rVV10": [-0.01, 1.87, -6.4, -2.9, -0.4], "optB88-vdW": [0.17, 1.68, -4.4, -1.2, 1.0], "RPBE": [0.32, 1.51, -2.5, 0.3, 2.3], "bonds_at_the_saddle": "Mo–C 3.30 Å, C–O 1.74 Å", "log10_prefactor": 13.5}, {"step": "Mo(CO)6* → Mo(CO)6(g)", "rev-vdW-DF2": [4.69, 4.69, -30.9, -22.1, -16.0], "r²SCAN+rVV10": [5.26, 5.26, -37.0, -27.2, -20.3], "optB88-vdW": [4.4, 4.4, -27.9, -19.6, -13.8], "RPBE": [2.05, 2.05, -2.9, 1.0, 3.8], "log10_prefactor": 19.1}], "O2*": [{"step": "O2* → 2 O*", "rev-vdW-DF2": [-6.85, 0.08, 11.6, 11.7, 11.8], "r²SCAN+rVV10": [-7.38, 0.05, 11.9, 12.0, 12.1], "optB88-vdW": [-6.89, 0.08, 11.6, 11.8, 11.9], "RPBE": [-6.29, 0.14, 11.0, 11.2, 11.4], "bonds_at_the_saddle": "O–O 1.30 Å", "log10_prefactor": 12.4}, {"step": "O2* → O2(g)", "rev-vdW-DF2": [1.65, 1.65, -1.2, 1.7, 3.7], "r²SCAN+rVV10": [1.42, 1.42, 1.2, 3.7, 5.4], "optB88-vdW": [1.7, 1.7, -1.8, 1.2, 3.3], "RPBE": [1.24, 1.24, 3.1, 5.3, 6.8], "log10_prefactor": 16.2}], "H2*": [{"step": "H2* → 2 H*", "rev-vdW-DF2": [-1.01, 0.07, 12.9, 12.9, 13.0], "r²SCAN+rVV10": [-1.13, 0.05, 13.0, 13.1, 13.1], "optB88-vdW": [-0.99, 0.09, 12.7, 12.8, 12.8], "RPBE": [-0.95, 0.07, 12.9, 12.9, 12.9], "bonds_at_the_saddle": "H–H 1.02 Å", "log10_prefactor": 13.5}, {"step": "H2* → H2(g)", "rev-vdW-DF2": [0.4, 0.4, 10.5, 11.1, 11.6], "r²SCAN+rVV10": [0.49, 0.49, 9.5, 10.3, 10.9], "optB88-vdW": [0.35, 0.35, 11.0, 11.6, 11.9], "RPBE": [0.21, 0.21, 12.6, 12.8, 13.0], "log10_prefactor": 14.7}], "CO*": [{"step": "CO* → C* + O*", "rev-vdW-DF2": [-1.73, 0.83, 3.9, 5.4, 6.4], "r²SCAN+rVV10": [-1.88, 0.9, 3.1, 4.7, 5.8], "optB88-vdW": [-1.71, 0.82, 4.0, 5.4, 6.4], "RPBE": [-1.4, 1.03, 1.8, 3.6, 4.9], "bonds_at_the_saddle": "C–O 1.88 Å", "log10_prefactor": 12.7}, {"step": "CO* → CO(g)", "rev-vdW-DF2": [1.97, 1.97, -4.7, -1.1, 1.4], "r²SCAN+rVV10": [2.17, 2.17, -6.7, -2.8, -0.1], "optB88-vdW": [1.91, 1.91, -4.0, -0.5, 1.8], "RPBE": [1.45, 1.45, 0.9, 3.5, 5.3], "log10_prefactor": 16.2}]}, "the_precursor_alone": {"about": "One dose and purge of the precursor on the clean face at 400 °C, in rev-vdW-DF2's simulation.", "gases_given_off_less_taken_up_per_nm2": {"CO(g)": 100000, "Mo(CO)6(g)": -17000, "CO2(g)": 0.017}, "left_on_each_nm2": {"O*": 7.1, "C2*": 3.3, "C*": 0.6}, "one_of_its_routes": "Mo(CO)6(g) → Mo(s) + 6 CO(g)", "steps": [{"step": "Mo(CO)6(g) → Mo(CO)6*", "values": "as above"}, {"step": "Mo(CO)6* → Mo(CO)5* + CO*", "values": "as above"}, {"step": "Mo(CO)5* → Mo(CO)4* + CO*", "values": "as above"}, {"step": "Mo(CO)4* → Mo(CO)3* + CO*", "values": "as above"}, {"step": "Mo(CO)3* → Mo(CO)2* + CO*", "values": "as above"}, {"step": "Mo(CO)2* → Mo(CO)* + CO*", "values": "as above"}, {"step": "Mo(CO)* → Mo* + CO*", "values": "as above"}, {"step": "CO* → CO(g)", "times": "6", "values": "as above"}, {"step": "Mo* → Mo(s)", "values": "as above"}]}, "by_thermodynamics": {"about": "Each reactant's most favourable overall reaction by itself or with the film, whatever its rate, among the calculated solids and this network's gases, by rev-vdW-DF2's free energy at 300 °C.", "Mo(CO)6": {"reaction": "14 Mo(s) + Mo(CO)6(g) → 6 Mo2C(s) + 3 MoO2(s)", "electronic energy, and free energy at 200, 300 and 400 °C with each gas at 1 bar, in eV": {"rev-vdW-DF2": [-12.88, -11.18, -10.78, -10.4], "r²SCAN+rVV10": [-13.41, -11.72, -11.31, -10.93], "optB88-vdW": [-13.02, -11.33, -10.93, -10.54], "RPBE": [-7.84, -6.15, -5.75, -5.36]}, "agreement": "The functionals agree on the sign at 300 °C, where they differ by up to 5.56 eV, or 57% of its mean size."}, "O2": {"reaction": "Mo(s) + O2(g) → MoO2(s)", "electronic energy, and free energy at 200, 300 and 400 °C with each gas at 1 bar, in eV": {"rev-vdW-DF2": [-6.27, -5.32, -5.13, -4.94], "r²SCAN+rVV10": [-6.48, -5.53, -5.34, -5.15], "optB88-vdW": [-6.56, -5.61, -5.42, -5.23], "RPBE": [-5.19, -4.23, -4.04, -3.86]}, "agreement": "The functionals agree on the sign at 300 °C, where they differ by up to 1.38 eV, or 28% of its mean size."}, "H2": "none"}, "decomposition_in_the_gas": {"method": "Single points in Gaussian bases in our DFT code, on PBE0-D3(BJ) structures, for the single steps that a search with the learned potential OrbMol-v2 found likeliest. Saddles have transition-state theory's rates, and bonds that break without one a ceiling, from rejoining at every collision. The rates are for 10 Pa of the vapour in 100 Pa of N2, and are forward ones alone, so less is lost where the products rejoin. Surfaces, chains and routes of several steps aren't counted, and can be far faster. Against 5 measured rates of silanes' and aluminium alkyls' eliminations at high pressure, the rates were off by a mean factor of 18.1 in ωB97M-V, 19.8 in PBE0-D3(BJ) and 86.0 in r²SCAN-D4. As free-energy barriers, in ωB97M-V, 8 differences between them of over 0.2 eV (0.68 on average) were 29% off, and 100% had the right sign. So ωB97M-V missed our pass mark (tenfold, with differences under 50% off and 85% right in sign). No transition metal's rate was checked, nor the slowing at low pressure. These rates aren't in the simulation.", "Mo(CO)6": {"fastest_at_400_°C": "Mo(CO)6 → Mo(CO)5 + CO", "log10 of a ceiling on the calculated channels' forward rate per second at 200, 300 and 400 °C": {"ωB97M-V": [1.6, 4.4, 5.6], "PBE0-D3(BJ)": [0.0, 3.2, 5.1], "r²SCAN-D4": [0.0, 3.2, 5.1], "ωB97M(2)": [0.3, 3.5, 5.2], "CCSD(T)": [1.2, 4.1, 5.5]}}, "O2": {"fastest_at_400_°C": "O2 → 2 O", "log10 of a ceiling on the calculated channels' forward rate per second at 200, 300 and 400 °C": {"ωB97M-V": [-48.3, -38.7, -32.0], "PBE0-D3(BJ)": [-49.1, -39.4, -32.5], "r²SCAN-D4": [-51.4, -41.2, -34.1], "ωB97M(2)": [-47.9, -38.4, -31.7], "CCSD(T)": [-45.8, -36.6, -30.2]}}, "H2": {"fastest_at_400_°C": "H2 → 2 H", "log10 of a ceiling on the calculated channels' forward rate per second at 200, 300 and 400 °C": {"ωB97M-V": [-39.8, -31.6, -25.8], "PBE0-D3(BJ)": [-38.0, -30.1, -24.5], "r²SCAN-D4": [-39.4, -31.3, -25.6], "ωB97M(2)": [-39.8, -31.6, -25.8], "CCSD(T)": [-40.2, -31.9, -26.1]}}}}, "simulated_growth": {"about": "Simulated every 25 °C. Growth is the metal's atoms a nm² in the last cycle, and counts from 0.15. It's unlimited, as in chemical vapour deposition, if it's over 30 or if a dose of the precursor by itself still deposits over a quarter as much after 200 to 1,900 s of it, on the shared steps, which lack any traps or routes that this cycle's add. That deposit may then still be changing, by tenfold or more. What one reactant deposits otherwise is named at about that share, and etching is a net loss of the metal. Such rates assume an endless supply of gas. Self-limited growth needn't be saturated, since the cycle may clear the residues that stop a reactant by itself. A window is where growth is self-limited, the metal's share of the deposit is within 9 at.% of the film's, the precursor doesn't go on depositing with its residues, and no foreign solid is named. One is named only if it's favoured at the end of every dose (in unlimited growth, of the precursor's), among the elements and the incomplete set of compounds, nearly all binary, that were calculated. The face also has to hold over one atom a nm² of each of its foreign elements, even if only in whole ligands, so a solid may be favoured within a window too. Of several, the one that gains most for each of its atoms is named, though another may be more stable. Wherever growth passed those tests as self-limited, up to five cycles were also run with the precursor's dose 100 times as long, and likewise with that of any co-reactant with Al or Zn. The precursor's part of a deposit is its metal, and that co-reactant's is all the rest. Unless that part was then under 4.5 atoms a nm², or under 7.5 times the usual growth, whole runs followed with the dose 10 and 100 times as long, and one that swings gives its mean. A rise from one length to the next is steep if each usual dose's length adds over 0.15 atoms a nm², and over a quarter of the usual growth. Growth doesn't count as self-limited where that part passes 45 atoms a nm² (80 for the precursor on a metal, with a co-reactant of Si or B, or with one of Al or Zn where the precursor alone deposits under 0.15) with or after a steep rise, even if it then levels off. Where the hundredfold dose gave under 45, but over 13.5 and over 22.5 times the usual growth, a dose 1,000 times as long was run too, which counts only if its own rise is steep. All those runs start from the clean face, which a longer dose can poison sooner, so a rise can be missed. The amounts are given up to 400 °C, and not for the further runs. All four functionals put every checked deposition from a halide, a carbonyl or RuO4 too far uphill, by about half of its enthalpy's mean size, so a lack of growth, or etching, may be false even where they agree.", "doubt": "The precursor's carbon has no sink in the model's main runs, so any that stays shuts the face, and limits the growth by assumption. A lack of deposition by the precursor alone, or a window's upper end, is therefore no sign that it's stable. In the other limit, if its carbon can also become graphite with no barrier, which may be too easy, the precursor alone first goes on depositing at 125 °C in rev-vdW-DF2. Only bare C atoms and chains become graphite, so any other fragments can jam the face, and delay that by over 100 K. Near or below the simulated amounts of O*, DFT's layers rebuild the face or react, so their saturation is unsure, and a real face may go on reacting.", "rev-vdW-DF2": {"°C": [100, 150, 200, 250, 300, 350, 400], "Mo in a cycle": [2.3, 4.3, 70, 1200, 13000, 78000, 120000], "Mo from the precursor alone, with no sink for its carbon": [0.036, 1.8, 47, 840, 240, 1100, 2200], "the same if its residues can form solids": [0.04, 1.9, 55, 1000, 10000, 270, 140], "Mo from the precursor alone, if its residues can form solids, and its carbon graphite, with no barrier": [0.04, 1.9, 55, 1000, 10000, 270, 140], "atoms a nm² in a cycle with longer doses of Mo(CO)6": {"125 °C": {"times as long": [1, 10, 100], "Mo": [2.6, 4.5, 23]}}, "C left in broken ligands by its first dose": [0, 0.16, 3.0, 4.6, 4.6, 4.5, 7.1]}, "r²SCAN+rVV10": {"°C": [100, 150, 200, 250, 300, 350, 400], "Mo in a cycle": [2.3, 2.4, 7.5, 120, 1600, 13000, 62000], "Mo from the precursor alone, with no sink for its carbon": [0, 0.18, 5.0, 79, 850, 210, 1100], "the same if its residues can form solids": [0, 0.18, 5.0, 94, 1300, 9800, 1600], "Mo from the precursor alone, if its residues can form solids, and its carbon graphite, with no barrier": [0, 0.18, 5.0, 94, 1300, 9800, 1600], "C left in broken ligands by its first dose": [0, 0.096, 0.3, 2.7, 4.6, 4.5, 4.4]}, "optB88-vdW": {"°C": [100, 150, 200, 250, 300, 350, 400], "Mo in a cycle": [2.3, 9.4, 220, 3600, 36000, 130000, 74000], "Mo from the precursor alone, with no sink for its carbon": [0.1, 6.4, 170, 2700, 240, 1300, 2600], "Mo from the precursor alone, if its residues can form solids, and its carbon graphite, with no barrier": [0.1, 6.8, 180, 3000, 100, 32, 11], "C left in broken ligands by its first dose": [0, 0.42, 4.6, 4.6, 4.5, 7.0, 7.1]}, "RPBE": {"°C": [100, 150, 200, 250, 300, 350, 400], "Mo in a cycle": [110, 2600, 38000, 140000, 140000, 110000, 41000], "Mo from the precursor alone, with no sink for its carbon": [84, 1900, 130, 87, 83, 51, 91], "Mo from the precursor alone, if its residues can form solids, and its carbon graphite, with no barrier": [88, 1900, 140, 45, 22, 12, 7.6], "C left in broken ligands by its first dose": [0.14, 2.7, 2.3, 3.9, 3.9, 3.6, 3.5]}, "rev-vdW-DF2, if every adsorbate crowds every other": {"50 to 75 °C": "no growth of Mo, with solid MoO2 favoured", "100 °C": "no growth of Mo, with solid C favoured", "125 to 250 °C": "no growth of Mo, with solid MoO2 favoured", "275 to 300 °C": "no growth of Mo, with solid MoO2 favoured; the precursor by itself deposits more if its residues can form Mo2C", "325 to 650 °C": "no growth of Mo, with solid MoO2 favoured"}}, "one_simulated_cycle": {"about": "Cycle 7 of rev-vdW-DF2's simulation at 100 °C, on each nm². Only the largest amounts are given.", "doses": [{"dose": "Mo(CO)6", "gases_given_off_less_taken_up": {"CO2(g)": 8.4, "CO(g)": 2.7, "Mo(CO)6(g)": -2.3, "H2(g)": 0.23}, "left_after_its_purge": {"O*": 14, "H*": 13, "Mo(CO)4*": 2.2}}, {"dose": "O2", "gases_given_off_less_taken_up": {"O2(g)": -5.5, "CO2(g)": 2.5, "H2(g)": 0.34}, "left_after_its_purge": {"O*": 16, "H*": 13, "CO2*": 6.4}}, {"dose": "H2", "gases_given_off_less_taken_up": {"H2(g)": -0.57, "CO2(g)": 0.043, "O2(g)": 0.022}, "left_after_its_purge": {"O*": 16, "H*": 14, "CO2*": 6.3}}]}, "simulated_window_up_to_400_°C": {"rev-vdW-DF2": "none", "r²SCAN+rVV10": "none", "optB88-vdW": "none", "RPBE": "none", "agreement": "No functional has one.", "rev-vdW-DF2, if every adsorbate crowds every other": "none", "self-limited growth, without the window's other conditions": {"rev-vdW-DF2": "50 to 125 °C", "r²SCAN+rVV10": "50 to 150 °C", "optB88-vdW": "50 to 100 °C", "RPBE": "none"}}}